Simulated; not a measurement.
{"property": "adsorption energy", "adsorbate": "RuO4", "adsorbate_name": "ruthenium tetroxide", "adsorbate_formula": "O4Ru", "surface": "bare bixbyite In₂O₃(111)", "series": ["Adsorption of compounds of Ru on bare bixbyite In₂O₃(111), changing the ligands", "Adsorption of RuO4 on bare oxides, changing the oxide", "Adsorption of RuO4 on bixbyite In₂O₃(111), changing how the surface is ended"], "definition": "The energy of the slab with one adsorbate, less those of the relaxed clean slab and the free adsorbate, so that a negative one means binding. It has no zero-point, thermal or spin–orbit term.", "method": "Plane-wave PAW DFT, with a dipole correction and Gaussian smearing of 0.01 eV, extrapolated to none. r²SCAN+rVV10 relaxed the slabs at a cutoff of 570 eV with the Γ point. rev-vdW-DF2, RPBE-D3 and HSE06-D3 are self-consistent single points on those structures, at 510 eV. D3 is the dftd3 library's, with zero damping for RPBE and Becke–Johnson damping for HSE06. The free adsorbate is in a box, at Γ. The DFT code's cutoffs are the middle of a smooth edge, and its single points have its search for lower electronic states. The slab's runs have no spin, and that with the adsorbate was tested for a magnetic state. This state may have a partly filled band, so it and the clean slab also had single points with a Γ-centred 3×3 mesh. Those move its energy in r²SCAN+rVV10 only by 0.01 eV (1% of the first value), and the first mesh's values are kept.", "slab": "The slab was cut from the bulk crystal, with 3 trilayers, of which the lowest is held. Its back is bare and relaxed. Its cell has 72 O and 48 In, and one adsorbate on one side, which is 0.56 per nm².", "search": "The learned potential PET-MAD with D3 and another learned potential proposed poses from 208 starts and 48 further moves. DFT took a few steps in 10 trials, and went on to relax 4. The search was for the whole molecule, and didn't look for its reactions, whose products may lie much lower. Starts were put in contact, so a barrier may lie between the gas and a structure here.", "known_errors": "Against 25 measured energies of small molecules on bare MgO, TiO₂ and ZnO, r²SCAN+rVV10 passed our check. It missed them by 0.12 eV on average (20% of their mean), always binding too strongly, and changes between like cases by 0.08 eV (23%). The other methods' errors in the energies were 9% in rev-vdW-DF2, 17% in RPBE-D3, 24% in HSE06-D3 and 19% in ωB97M-V. None of those adsorbates had Ru, so this case counts as unchecked. In 76 adsorptions of molecules on silicon and, less often, its oxide and nitride, mostly weak ones, the mean differences from our values corrected to CCSD(T) were 8% (0.05 eV) for r²SCAN+rVV10, 10% for rev-vdW-DF2, 12% for ωB97M-V, 15% for RPBE-D3 and 17% for HSE06-D3. In 70 random cases, two searches that were at least as thorough as this one differed by over 0.05 eV in five (by up to 1.2 eV, or about 50%), and in a sixth only one of them found a minimum with the molecule whole. So a lower structure is missed in a few per cent or more. In 25 cases, 1.3 to 2 times the area moved the energy by 0.02 eV on average (1%), and 0.19 at most. In 27 cases on nine crystalline faces, a slab half as thick again moved it by 0.01 eV on average (1%) and 0.08 at most, but on rutile TiO₂(110) the thickness moved it by up to 0.3 eV (12%).", "doubts": ["Some of these results are doubtful; see the notes after them."], "adsorption_energy_eV": {"r²SCAN+rVV10": -1.19, "rev-vdW-DF2": -0.82, "RPBE-D3": -0.67, "HSE06-D3": -1.03}, "agreement": "The 4 functionals agree on the sign. They span 0.52 eV, or 44% of r²SCAN+rVV10's value.", "log10_of_the_desorption_rate_per_s": {"about": "Only an estimate, which takes the binding energy for the barrier. Its prefactor of 1e16 per second is assumed, and could be off by two or three powers of ten. Each 0.1 eV of error in the energy is about another, and r²SCAN+rVV10 mostly binds too strongly, so the true rate is probably higher, and may lie outside the range. A reaction may come first.", "150 °C": {"r²SCAN+rVV10": 2, "range_over_the_functionals": [2, 8]}, "300 °C": {"r²SCAN+rVV10": 6, "range_over_the_functionals": [6, 10]}}, "in_r²SCAN+rVV10": {"geometry": {"about": "A bond here is a distance within 0.4 Å of the sum of two covalent radii, or 0.3 Å with H.", "binding": "Its Ru is bonded to 1 O of the surface; 2 of its O are each bonded to 1 In of the surface.", "bonds_to_the_surface": {"adsorbate Ru (which had bonds to 4 O) to surface O (which had bonds to 3 In)": {"ang": [2.33], "bond_index_ICOBI": [0.2]}, "adsorbate O (which had bonds to 1 Ru) to surface In (which had bonds to 5 O)": {"ang": [2.35, 2.39], "bond_index_ICOBI": [0.25, 0.23]}}, "height_of_its_lowest_O_over_the_outermost_O_ang": 1.03, "its_most_changed_bonds_free_and_adsorbed_ang": {"Ru–O": [[1.682, 1.732], [1.682, 1.723], [1.682, 1.686], [1.682, 1.678]]}, "largest_move_in_the_slab_but_for_H_ang": {"O": 0.09}, "shortest_distance_to_its_periodic_images_ang": 11.44}, "parts_of_the_energy_eV": {"straining_the_slab": 0.1, "straining_the_adsorbate": 0.39, "joining_the_two_in_those_shapes": -1.68}, "rVV10's_term_within_the_whole_eV": -0.35, "bader_charges_e": {"net_on_the_adsorbate's_atoms": -0.19, "at_its_closest_bonds_before_and_after": {"adsorbate Ru (which had bonds to 4 O)": [2.42, 2.43], "surface O (which had bonds to 3 In)": [-1.23, -1.23], "adsorbate O (which had bonds to 1 Ru)": [-0.61, -0.77], "surface In (which had bonds to 5 O)": [1.89, 1.95]}}, "dipole_of_the_free_adsorbate_debye": 0.0, "shift_of_the_vacuum_level_on_adsorption_eV": 0.07, "vibrations": {"about": "Harmonic and unscaled. The slab is fixed but for atoms bonded to the adsorbate (unless 6.5 or more times as heavy as their partner), so some modes are partly the slab's. The zero-point change is with all of it fixed. The adsorbed list has only modes with over 12% of their kinetic energy on the adsorbate, so it may lack the Ru–O stretching against the surface, in which mostly the slab's lighter atom moves. Modes against the surface are rough, and those under 100 cm⁻¹ aren't listed.", "free_per_cm": [987, 986, 986, 966, 363, 363, 363, 336, 336], "adsorbed_per_cm": [962, 951, 864, 838, 482, 444, 370, 365, 327, 311, 292, 175, 145], "change_of_zero_point_energy_on_adsorption_eV": 0.02}, "other_relaxed_structures": [{"binding": "Its Ru is bonded to 1 O of the surface; 1 of its O is bonded to 1 In of the surface.", "closest_bonds": ["adsorbate Ru (which had bonds to 4 O) to surface O (which had bonds to 3 In), 2.32 Å", "adsorbate O (which had bonds to 1 Ru) to surface In (which had bonds to 5 O), 2.31 Å"], "energy_from_the_same_zero_eV": -1.12}, {"binding": "2 of its O are each bonded to 1 In of the surface.", "closest_bonds": ["adsorbate O (which had bonds to 1 Ru) to surface In (which had bonds to 5 O), 2.40 Å", "adsorbate O (which had bonds to 1 Ru) to surface In (which had bonds to 5 O), 2.43 Å"], "energy_from_the_same_zero_eV": -1.04}], "structure": {"about": "In Å, from the slab's nearest atom, with z along the outward normal.", "cell_ang": [[14.324, 0.0, 0.0], [-7.162, 12.405, 0.0], [0.0, 0.0, 25.0]], "adsorbate": ["Ru 0.36 -0.47 2.26", "O 1.82 0.30 1.77", "O 0.68 -0.87 3.86", "O -0.98 0.55 2.32", "O 0.05 -2.02 1.56"], "nearest_atoms_of_the_slab": ["O 0.00 0.00 0.00", "In 0.11 -2.00 -0.79", "In 1.84 0.87 -0.55", "O -1.60 2.61 0.15", "In -1.98 0.62 -0.60", "O 2.23 -1.38 -0.86", "O 1.72 2.95 0.04", "O -0.03 -4.09 -0.92", "O -3.57 -0.29 0.53", "O -1.94 -1.54 -1.32", "O 3.80 1.48 -1.08"]}}, "orbital_levels_from_the_vacuum_eV": {"about": "A thin slab's edges differ from a thick crystal's, and may be those of either face. An empty level within 1.2 eV of the vacuum is left out.", "r²SCAN+rVV10": {"clean_slab_over_the_whole_zone": {"highest_filled": -6.5, "lowest_empty": -5.09}, "free_adsorbate": {"highest_filled": -9.23, "lowest_empty": -5.73}, "with_the_adsorbate_on_the_mesh": {"highest_filled": -6.59, "lowest_empty": -6.3, "shares_of_those_on_the_adsorbate": [0.0, 0.95]}}, "HSE06": {"clean_slab_over_the_whole_zone": {"highest_filled": -7.18, "lowest_empty": -4.79}, "free_adsorbate": {"highest_filled": -10.05, "lowest_empty": -5.56}, "with_the_adsorbate_on_the_mesh": {"highest_filled": -7.21, "lowest_empty": -6.22, "shares_of_those_on_the_adsorbate": [0.0, 0.97]}}}, "notes_on_the_results": {"doubts": ["With the adsorbate the slab has little or no gap in r²SCAN+rVV10, so the energy may depend more than usual on the cell, the mesh and the functional."]}, "runs_below": "They are those on the slab with its adsorbate, and any that ran out of memory. The references' had like inputs, and are left out with their warnings. The first steps were stopped after six on purpose, which the DFT code can call a failure.", "run_times": ["relaxations with a learned potential, and not DFT (125 atoms): 21 s on one shared H100.", "search for poses with the learned potential PET-MAD-S 1.6.0 and D3 (125 atoms): 1,202 s on 16 vCPUs (AMD EPYC).", "r²SCAN+rVV10 first steps from several poses in the DFT code, 3 runs (125 atoms): 489 to 1,004 s each on 8 vCPUs (AMD EPYC, Intel Xeon).", "r²SCAN+rVV10 forces at displaced structures, for vibrations, in the DFT code (125 atoms): 1,226 s on 8 vCPUs (AMD EPYC).", "r²SCAN+rVV10 single point, 2 runs (125 atoms): 392 to 1,409 s each on 8 vCPUs (AMD EPYC, Intel Xeon).", "run in the DFT code that needed more memory: 361 s on 8 vCPUs (AMD EPYC).", "r²SCAN+rVV10 single point, 2 runs (125 atoms): 313 to 1,262 s each on 16 vCPUs (Intel Xeon).", "rev-vdW-DF2 and RPBE single points (125 atoms): 195 s on 8 vCPUs (Intel Xeon).", "HSE06 single point (125 atoms): 750 s on 8 vCPUs (Intel Xeon)."]}